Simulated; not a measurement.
{"formula": "BiMgO3", "space_group": "R3", "property": "quasiparticle band gap", "method": {"name": "G₀W₀ from r²SCAN, without phonons or spin–orbit coupling, but for the values that name the coupling", "program": "dft", "known_error": "In our tests on nine simple compounds of Tl, Pb or Bi, G₀W₀ from r²SCAN was 0.3 eV too wide on average with spin–orbit coupling."}, "notes": ["For the gap with spin–orbit coupling, each band edge is moved as the coupling moves it in r²SCAN.", "Excitons absorb light below this gap: by some tens of meV in a covalent semiconductor, by up to several tenths of an eV in an oxide, and by 1 to 4 eV where molecular ions or separate groups, such as NO₂⁻ or VO₄³⁻, hold them.", "The DFT code gives the quasiparticle levels, and our own scripts extrapolate them in plane waves and k-points and interpolate them onto a denser mesh of k-points.", "Coordinates of k are in the reciprocal axes of the conventional cell."], "structure": {"cell": {"a": 5.542, "c": 14.216}, "sites": [["Bi", "3a", 0, 0, 0], ["Bi", "3a", 0, 0, 0.2738], ["Mg", "3a", 0, 0, 0.4829], ["Mg", "3a", 0, 0, 0.7745], ["O", "9b", 0.017, 0.313, 0.8731], ["O", "9b", 0.0289, 0.6151, 0.0435]], "relaxed_in": "r²SCAN", "starting_structure": "a calculated one from the Alexandria database"}, "values": {"band_gap_eV": 2.36, "gap_type": "indirect", "valence_top_at": "near k = (0.14, 0.06, 1.5)", "conduction_bottom_at": "Γ", "least_direct_gap_eV": 2.97, "least_direct_gap_at": "near k = (0.27, −0.09, 0.12)", "numerical_error_eV": 0.07, "quasiparticle_weight_at_valence_top": 0.75, "quasiparticle_weight_at_conduction_bottom": 0.77, "gap_between_the_same_states_in_r²SCAN_eV": 1.25, "gap_between_the_same_states_with_bare_exchange_eV": 7.8, "band_gap_with_spin_orbit_eV": 2.36, "least_direct_gap_with_spin_orbit_eV": 2.97}, "ground_state": {"method": "r²SCAN", "program": "dft", "energy_above_hull_meV_per_atom": 76, "band_gap_eV": 1.25, "band_gap_with_spin_orbit_eV": 1.25, "magnetic_order": "none"}, "notes_on_the_results": {"notes": ["On 128 k-points, with the screening and the empty bands cut off at 100 eV, G₀W₀'s gap is an unconverged 2.27 eV. Extrapolating the mesh, from 64 and 128 points, changes that by 0.00 eV. Extrapolating the basis, by runs with harder PAW files and cutoffs of up to 260 eV on a coarser mesh, and by a remainder that is fitted to higher cutoffs in small cells, changes it by +0.09 eV. The numerical error is about ±0.07 eV, mostly from the basis.", "Spin–orbit coupling changes r²SCAN's gap by under 0.02 eV."]}, "run_times": {"this_property": ["G₀W₀@r²SCAN quasiparticle energies with their ground state, 5 runs (10 atoms): from 4 s (4 k-points, 329 bands, 100 eV screening cutoff) to 17 s (4×4×4 k-mesh, 329 bands, 100 eV screening cutoff) on 4 vCPUs (AMD EPYC), summing to 44 s.", "G₀W₀@r²SCAN quasiparticle energies with their ground state (10 atoms, 128 k-points, 329 bands, 100 eV screening cutoff): 25 s on 16 vCPUs (Intel Xeon).", "r²SCAN single point with band energies, 2 runs (10 atoms, 4×4×4 k-mesh): 5 s (bands at 3 k-points) and 6 s (bands at 24 k-points) on 4 vCPUs (Intel Xeon 6975P-C).", "r²SCAN+SOC single point with band energies (10 atoms, 4×4×4 k-mesh, with a search for the band edges over many further k-points): 5 s on 16 vCPUs (AMD EPYC).", "Together these used 12 vCPU-minutes."]}}